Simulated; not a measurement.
{"formula": "Zr3Zn2Ga4", "space_group": "C2/m", "property": "optical response and colour of a metal", "method": {"name": "r²SCAN", "program": "dft", "known_error": "In our tests on 21 metals, its reflectance near 633 nm missed the measured one by 4 percentage points in the median, but by 19 to 28 in copper, TiN and AuAl₂, and in an earlier test by 38 in VN."}, "notes": ["The spectrum is that of independent particles, without local fields or spin–orbit coupling. The free electrons' damping isn't calculated, but taken as 0.1 eV. The transitions between bands are smeared by 0.1 eV, and their lifetimes, which would smooth peaks and dips, are left out.", "A reflectance is a flat surface's at normal incidence, and the colour is that of its mirror reflection in daylight. They and ε are means over polarisations. The film is free-standing and has that mean ε, and the sunlight is AM1.5G. The sphere is far smaller than the wavelength, and a value for a range is a mean over photon energy. The dip is the lowest clear local minimum from 390 to 750 nm, and its place is only rough.", "The lowest plasmon is taken as the first energy at which ε₁ rises through zero with an ε₂ under 2, or under 5 if that zero is sharp. The strongest peak of energy loss can lie far higher. Over 8 eV ε₁ often grazes zero, so the plasmon can be many eV wide, and another zero could have counted. Its energy hasn't been tested against measurement."], "values": {"unscreened_plasma_energy_of_free_electrons_eV": 3.2, "least_unscreened_plasma_energy_over_polarisations_eV": 2.44, "polarisation_of_plasmon_and_onset": "in the direction in which the crystal conducts best", "lowest_plasmon_eV": 15.99, "interband_onset_eV": null, "reflectance_percent": {"450 nm": 46, "550 nm": 48, "633 nm": 50, "650 nm": 50}, "permittivity_at_633_nm": {"ε1": 5.3, "ε2": 19}, "dip_in_reflectance": {"wavelength_nm": 430, "reflectance_percent": 45}, "interband_ε2": {"0.5 eV": 57, "0.75 eV": 29, "1 eV": 23, "1.25 eV": 23, "1.5 eV": 23, "2 eV": 18, "3 eV": 16, "5 eV": 14}, "colour_CIELAB": {"L*": 75, "a*": 0, "b*": 3, "C*": 3}, "sunlight_absorbed_by_an_opaque_piece_percent": 48, "daylight_through_a_10_nm_film_percent": 25, "width_of_hyperbolic_range_eV": 0.0, "absorption_of_a_small_sphere_in_water_um2_per_um3": {"400 to 700 nm": 12, "700 to 1350 nm": 5.2}, "mean_interband_ε2_from_800_to_2500_nm": 27}, "structure": {"cell": {"a": 9.889, "b": 4.244, "c": 8.051, "beta": 113.88}, "sites": [["Zr", "2a", 0, 0, 0], ["Zr", "4i", 0.3384, 0, 0.3294], ["Zn", "4i", 0.3803, 0, 0.7136], ["Ga", "4i", 0.0655, 0, 0.3956], ["Ga", "4i", 0.2851, 0, 0.9482]], "relaxed_in": "r²SCAN", "starting_structure": "a calculated one from the Alexandria database"}, "ground_state": {"method": "r²SCAN", "program": "dft", "energy_above_hull_meV_per_atom": 23, "magnetic_order": "none"}, "notes_on_the_results": {"notes": ["The free electrons' plasma energy is 3.20 eV (4.2 at 47° from a, 2.6 along b and 2.4 at 23° from c). The plasmon is given for light polarised in the direction in which the crystal conducts best. That polarisation's ε₁ first rises through zero at 1.16 eV, but with an ε₂ of 19 that is too damped to count as a plasmon. The lowest zero that is sharp, or has little loss, is the plasmon at 15.99 eV.", "For light polarised in the direction in which the crystal conducts best, the ε₂ of the transitions between bands is already over 1 at 0.3 eV, the lowest energy that is looked at, so no onset is given. A clear window, in which it stays under 1 just above the plasmon, is looked for only where the plasmon lies under 5 eV.", "At 633 nm, by axis, ε is −2.8 + 22i at 48° from a, 9.3 + 17i along b and 9.3 + 18i at 24° from c. Depending on the polarisation, the reflectance runs from 45 to 57%, a contrast of 12 points.", "The absorption of a small sphere of it in water has no strong, clear peak between 0.5 and 5 eV, but rises to 42 μm² per μm³ by 5 eV. The sphere's plasmon needs ε₁ near −3.5 and a small ε₂.", "From 1.69 eV to 2.54 eV, ε₁ is negative for one polarisation and positive for another, and that is the widest of several such stretches. But to count as hyperbolic it has to be larger in size than ε₂ in both, and no such range is 0.05 eV wide. Within that stretch it comes nearest at 1.96 eV, where ε is −2.8 + 22i at 48° from a and 9.3 + 17i along b."]}, "run_times": {"this_property": ["r²SCAN single point with independent-particle optics (9 atoms, 400 k-points, 200-point k-mesh for the optics, 119 bands, k·p interpolation between the k-points): 1.7 min on 4 vCPUs (AMD EPYC)."]}}